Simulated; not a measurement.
{"formula": "Ag2HgGeF8", "space_group": "P2/m", "property": "refractive index and optical absorption", "method": {"name": "r²SCAN by independent particles, moved to HSE06's gap, without excitons, local fields, phonons or spin–orbit coupling", "program": "dft", "known_error": "In our tests on 54 crystals with direct gaps over 1.2 eV, it missed the refractive index measured below the gap by 3% on average, while Abbe numbers were about a quarter too high, and absorption near the edge was often only half the measured."}, "notes": ["The onsets share the error of HSE06's gap. In our tests on 80 compounds of Cu or Ag, HSE06 missed the measured gap by 0.35 eV on average, and was usually too narrow.", "The remaining notes are on the crystal's structure and ground state.", "r²SCAN puts Cu's and Ag's filled d levels too high, so such a compound's gap is typically 1 to 2 eV too narrow, and can close."], "caution": "Some of these results are doubtful; see the notes after them.", "structure": {"cell": {"a": 4.99, "b": 7.224, "c": 5.108, "beta": 92.44}, "sites": [["Ag", "2i", 0, 0.2663, 0], ["Hg", "1g", 0.5, 0, 0.5], ["Ge", "1h", 0.5, 0.5, 0.5], ["F", "2m", 0.1872, 0, 0.234], ["F", "2n", 0.1982, 0.5, 0.2952], ["F", "4o", 0.3641, 0.3197, 0.7026]], "relaxed_in": "r²SCAN", "starting_structure": "a calculated one from the Alexandria database"}, "values": {"refractive_index_at_long_wavelengths": 1.6, "electronic_permittivity": 2.55, "refractive_index_at_589_nm": 1.62, "refractive_index_at_589_nm_by_polarisation": {"at 43° from c": 1.56, "along b": 1.61, "at 46° from a": 1.7}, "birefringence_at_long_wavelengths": 0.111, "birefringence_at_589_nm": 0.135, "abbe_number": 25, "onset_of_direct_absorption_at_1_per_μm_eV": 3.28, "onset_above_band_gap_eV": 0.4, "onset_of_direct_absorption_at_10_per_μm_eV": 5.02, "direct_absorption_at_589_nm_per_μm": 0, "efficiency_of_an_ideal_solar_cell_0.5_μm_thick_by_direct_absorption_percent": 2.6}, "ground_state": {"method": "r²SCAN", "program": "dft", "energy_above_hull_meV_per_atom": 25, "magnetic_order": "none"}, "notes_on_the_results": {"notes": ["Every transition is moved up by 1.52 eV, which makes the least direct gap 2.87 eV, as in HSE06. That is also its band gap.", "The transition across r²SCAN's least direct gap, at Γ, is forbidden or nearly so: its Kane energy 2|p|²/m is under 0.01 eV. No transition at that point up to 3.0 eV higher has a mean Kane energy of 1 eV.", "Direct absorption that is under 1 per μm, but can still matter in a thick piece, begins at the least direct gap of 2.87 eV.", "Some polarisation reaches 1 per μm at 3.24 eV, and at 3.63 eV all of them do, a spread of 0.39 eV. The first polarisation lies at 45° from c and the last at 43° from a, 89° apart.", "Up to 10 eV, the mean ε₂, smoothed by 0.1 eV, has peaks of 0.65 at 4.8 eV and 1.6 at 9.2 eV.", "Sunlight (AM1.5G) offers 2.6 mA/cm² above the band gap of 2.87 eV, of which a film 500 nm thick on a mirror, with no reflection at its front, absorbs 1.1. With only the radiative loss of a perfect absorber with that gap, a film's efficiency would be 2.6%. That is as uncertain as the absorption near the edge.", "The shift exceeds the gap that it corrects, so the strength of the absorption near the edge is uncertain. If p, d or f levels of Hg form a band edge, spin–orbit coupling mixes them, which can brighten a weak or forbidden transition, though not one that parity forbids, and can shrink the spread between polarisations."]}, "run_times": {"this_property": ["HSE06 single point with band energies (12 atoms, 90 k-points, bands at 6 k-points): 47 s on 16 vCPUs (Intel Xeon).", "r²SCAN single point with independent-particle optics (12 atoms, 96 k-points, 48-point k-mesh for the optics, 103 bands, k·p interpolation between the k-points): 54 s on 4 vCPUs (Intel Xeon).", "r²SCAN single point with independent-particle optics (12 atoms, 96 k-points, 1 k-point for the optics, 17 empty bands): 24 s on 4 vCPUs (Intel Xeon).", "Together these used 18 vCPU-minutes."]}}